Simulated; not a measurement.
{"formula": "AgBiMo2O8", "space_group": "I-4", "property": "refractive index and optical absorption", "method": {"name": "r²SCAN with spin–orbit coupling, by independent particles, with the shift that would give HSE06's gap without the coupling, and without excitons, local fields or phonons", "program": "dft", "known_error": "In our tests it missed 15 measured gaps of compounds of Tl, Pb or Bi by 0.4 eV on average, mostly too low, and eight refractive indices were 4% too high."}, "notes": ["Each transition is smeared by 0.1 eV, which limits how well an onset is placed.", "The onsets share the error of HSE06's gap. In our tests on 25 oxides of early transition metals to which it gave 2 to 4 eV, HSE06 missed the measured gap, mostly an edge of absorption, by 0.4 eV on average, and was usually too wide.", "The remaining notes are on the crystal's structure and ground state.", "r²SCAN puts Cu's and Ag's filled d levels too high, so such a compound's gap is typically 0.8 to 1.5 eV too narrow, and can close.", "With spin–orbit coupling a gap in r²SCAN is usually too narrow, so it needn't be nearer the real one than the gap without."], "values": {"refractive_index_at_long_wavelengths": 2.37, "electronic_permittivity": 5.61, "refractive_index_at_589_nm": 2.49, "refractive_index_at_589_nm_by_polarisation": {"across c": 2.53, "along c": 2.4}, "birefringence_at_long_wavelengths": 0.106, "birefringence_at_589_nm": 0.137, "abbe_number": 14, "onset_of_direct_absorption_at_1_per_μm_eV": 3.1, "onset_above_band_gap_eV": 0.1, "onset_of_direct_absorption_at_10_per_μm_eV": 4.02, "direct_absorption_at_589_nm_per_μm": 0, "efficiency_of_an_ideal_solar_cell_0.5_μm_thick_by_direct_absorption_percent": 3.3}, "structure": {"cell": {"a": 5.286, "c": 11.486}, "sites": [["Ag", "2a", 0, 0, 0], ["Bi", "2c", 0, 0.5, 0.25], ["Mo", "2b", 0, 0, 0.5], ["Mo", "2d", 0, 0.5, 0.75], ["O", "8g", 0.1443, 0.238, 0.4126], ["O", "8g", 0.1559, 0.7398, 0.8319]], "relaxed_in": "r²SCAN", "starting_structure": "a calculated one from the Open Quantum Materials Database"}, "ground_state": {"method": "r²SCAN", "program": "dft", "energy_above_hull_meV_per_atom": 0, "magnetic_order": "none"}, "notes_on_the_results": {"notes": ["Every transition is moved up by 1.09 eV, which without the coupling would make the least direct gap 3.54 eV, as in HSE06. The coupling narrows r²SCAN's least direct gap by 0.45 eV, to 2.00 eV, which the shift makes 3.09 eV. It narrows r²SCAN's band gap by 0.44 eV, and the same change turns the 3.44 eV in HSE06 into 3.00 eV.", "Some polarisation reaches 1 per μm at 3.09 eV, and at 3.21 eV all of them do, a spread of 0.12 eV. By axis, it is first reached at 3.09 eV across c and 3.21 eV along c.", "Up to 10 eV, the mean ε₂, smoothed, has peaks of 6.1 at 4.5 eV, 6.5 at 6.2 eV and 6.2 at 8.9 eV.", "Sunlight (AM1.5G) offers 1.9 mA/cm² above the band gap of 3.00 eV, of which a film 500 nm thick on a mirror, with no reflection at its front, absorbs 1.3 by direct transitions. With only the radiative loss of a perfect absorber with that gap, a film's efficiency would be 3.3%.", "Without the coupling, by the same functional and shift, absorption would reach 1 per μm at 3.54 eV, which is 0.10 eV above its band gap of 3.44 eV; the spread between polarisations would be 0.08 eV; the index at 589 nm would be 2.44; the Abbe number would be 16.9; a film's efficiency would be 1.1%."]}, "run_times": {"this_property": ["r²SCAN single point (12 atoms, 75 k-points): 11 s on 4 vCPUs (AMD EPYC).", "HSE06 single point with band energies (12 atoms, 75 k-points, bands at 8 k-points): 25 s on 16 vCPUs (AMD EPYC).", "r²SCAN+SOC single point with band energies (12 atoms, 75 k-points, with a search for the band edges over many further k-points): 21 s on 16 vCPUs (AMD EPYC).", "r²SCAN+SOC single point with independent-particle optics (12 atoms, 75 k-points, 4,800-point k-mesh for the optics, 92 empty bands): 34 min on 16 vCPUs (AMD EPYC).", "r²SCAN single point with independent-particle optics (12 atoms, 75 k-points, 4,800-point k-mesh for the optics, 46 empty bands): 3.5 min on 16 vCPUs (AMD EPYC).", "r²SCAN single point with independent-particle optics (12 atoms, 128 k-points, 46 empty bands): 3.5 min on 4 vCPUs (AMD EPYC).", "Together these used 10 vCPU-hours."]}}